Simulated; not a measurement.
{"formula": "W5RuIr6", "space_group": "Immm", "property": "Mössbauer parameters", "of": {"nucleus": "193Ir"}, "method": {"name": "r²SCAN", "program": "dft", "known_error": "These runs use's own PAW data, which differ from the ground state's."}, "notes": ["Spin–orbit coupling is left out, which can move the gradients at and beside W and Ir. In our tests it moved some heavy elements' by next to nothing, and Bi's in Bi₂Se₃ by over half."], "caution": "Some of these results are doubtful; see the notes after them.", "values": {"sites": {"Ir1": {"isomer_shift_mm_per_s": 0.8, "quadrupole_splitting_mm_per_s": -0.48, "Vzz_1e21_V_per_m2": -2.95, "asymmetry": 0.62, "Vzz_axis": "along b"}, "Ir2": {"isomer_shift_mm_per_s": 0.76, "quadrupole_splitting_mm_per_s": -0.75, "Vzz_1e21_V_per_m2": -4.85, "asymmetry": 0.07, "Vzz_axis": "at 47° to its shortest bond (to W)"}}, "mean_isomer_shift_mm_per_s": 0.77}, "structure": {"cell": {"a": 3.885, "b": 7.796, "c": 11.66}, "sites": [["W", "2a", 0, 0, 0], ["W", "4i", 0, 0, 0.3354], ["W", "4j", 0.5, 0, 0.1663], ["Ru", "2d", 0.5, 0, 0.5], ["Ir", "4h", 0, 0.2504, 0.5], ["Ir", "8l", 0, 0.251, 0.1663]], "relaxed_in": "r²SCAN", "starting_structure": "a calculated one from the Alexandria database"}, "ground_state": {"method": "r²SCAN", "program": "dft", "energy_above_hull_meV_per_atom": 53, "magnetic_order": "none"}, "notes_on_the_results": {"notes": ["The parameters are for atoms at rest. Velocities are for the γ ray of 73 keV. The splitting has the sign of eQVzz, for the ground level's tabulated quadrupole moment Q of +751 mb (Stone, IAEA, INDC(NDS)-0833, 2021). A site's number counts its element's sites in the structure's order.", "At Ir1, a coarser mesh of k-points changes the quadrupole splitting by 0.08 mm/s.", "At Ir2, a coarser mesh of k-points changes the quadrupole splitting by 0.08 mm/s.", "By Löwdin's projections in the DFT code, Ir1's d orbitals hold 7.87 electrons, and dxy + dx²−y² − (dxz + dyz)/2 − dz² is +0.02, with z along the axis of Vzz; Ir2's d orbitals hold 7.87 electrons, and dxy + dx²−y² − (dxz + dyz)/2 − dz² is +0.01, with z along the axis of Vzz. These counts move charge from anions to cations, so they compare only between sites with like neighbours, and to about 0.03 electron. A positive imbalance makes Vzz more positive, but uneven p orbitals, which aren't counted, often outweigh it.", "The isomer shift is against Ir metal, from the density at the nucleus by a straight line that is fitted to the measured shifts of 7 sites. So few sites make the known error itself unsure, and five of them are complex ions, which we calculated in salts of our own choice."]}, "run_times": {"this_property": ["r²SCAN single point with electric field gradients (12 atoms, 1,080 k-points): 78 s on 4 vCPUs (Intel Xeon).", "r²SCAN single point with electric field gradients on a coarser k-mesh as a check (12 atoms, 540 k-points): 27 s on 4 vCPUs (Intel Xeon).", "r²SCAN single point (12 atoms, 540 k-points): 10 s on 16 vCPUs (AMD EPYC).", "Together these used 9.7 vCPU-minutes."]}}